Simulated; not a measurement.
{"formula": "Li2S·5H2O", "space_group": "Cmcm", "property": "refractive index and optical absorption", "method": {"name": "r²SCAN+rVV10 by independent particles, moved to HSE06's gap, without excitons, local fields, phonons or spin–orbit coupling", "program": "dft", "known_error": "In our tests on 54 crystals with direct gaps over 1.2 eV, it missed the refractive index measured below the gap by 3% on average, while Abbe numbers were about a quarter too high, and absorption near the edge was often only half the measured."}, "notes": ["Local fields would lower the index and the absorption most for light polarised perpendicular to its layers. In our tests on four layered semiconductors, that index less the one within the layers was 0.2 to 0.6 too high, so a large birefringence may be half the real one, and a small one many times too small or of the wrong sign.", "The remaining notes are on the crystal's structure and ground state.", "The gap in r²SCAN+rVV10 is typically 20 to 30% too narrow, by our tests."], "values": {"refractive_index_at_long_wavelengths": 1.68, "electronic_permittivity": 2.82, "refractive_index_at_589_nm": 1.7, "refractive_index_at_589_nm_by_polarisation": {"along a": 1.71, "along b": 1.67, "along c": 1.73}, "birefringence_at_long_wavelengths": 0.047, "birefringence_at_589_nm": 0.052, "abbe_number": 38, "onset_of_direct_absorption_at_1_per_μm_eV": 5.43, "onset_above_band_gap_eV": 0.07, "onset_of_direct_absorption_at_10_per_μm_eV": 5.96, "direct_absorption_at_589_nm_per_μm": 0, "efficiency_of_an_ideal_solar_cell_0.5_μm_thick_by_direct_absorption_percent": 0.0}, "structure": {"cell": {"a": 6.028, "b": 11.544, "c": 8.246}, "sites": [["Li", "4a", 0, 0, 0], ["Li", "4c", 0, 0.4434, 0.25], ["O", "4c", 0, 0.0767, 0.25], ["O", "16h", 0.2426, 0.391, 0.0801], ["H", "8g", 0.1316, 0.1264, 0.25], ["H", "16h", 0.1723, 0.3664, 0.5221], ["H", "16h", 0.1844, 0.1785, 0.6241], ["S", "4c", 0, 0.6782, 0.25]], "relaxed_in": "r²SCAN+rVV10", "starting_structure": "a guess, made by putting other elements into another crystal's structure, and relaxing or resizing it with learned potentials"}, "ground_state": {"method": "r²SCAN+rVV10", "program": "dft", "energy_above_hull_meV_per_atom": 0, "magnetic_order": "none"}, "notes_on_the_results": {"notes": ["Every transition is moved up by 0.83 eV, which makes the least direct gap 5.38 eV, as in HSE06. That is also its band gap, to within 0.02 eV.", "The transition across r²SCAN+rVV10's least direct gap, at Γ, is allowed: its Kane energy 2|p|²/m is 2.23 eV, as a mean over polarisations (6.7 along a, 0.00 along b and 0.00 along c). That is summed over the 2 transitions within about 0.03 eV of the lowest. Another strong transition lies only 0.11 eV higher, and isn't counted.", "Some polarisation reaches 1 per μm at 5.40 eV, and at 5.72 eV all of them do, a spread of 0.32 eV. By axis, it is first reached at 5.40 eV along a, 5.72 eV along b and 5.49 eV along c.", "Up to 12 eV, the mean ε₂, smoothed by 0.1 eV, has peaks of 2.2 at 7.2 eV, 5.4 at 8.3 eV and 5.1 at 9.8 eV.", "The onsets share the error of HSE06's gap. In our tests on crystals other than halides to which it gave 4 to 6 eV, HSE06 missed 14 measured band gaps by 0.4 eV on average, nearly always too narrow, and 28 edges of absorption by as much, either way."]}, "run_times": {"this_property": ["HSE06 single point with band energies (36 atoms, 3×3×3 k-mesh, bands at 6 k-points): 8 s on 16 vCPUs (AMD EPYC).", "r²SCAN+rVV10 single point with independent-particle optics (36 atoms, 72 k-points, 36-point k-mesh for the optics, 130 bands, k·p interpolation between the k-points): 16 s on 16 vCPUs (AMD EPYC).", "r²SCAN+rVV10 single point with independent-particle optics (36 atoms, 72 k-points, 1 k-point for the optics, 55 empty bands): 7 s on 16 vCPUs (AMD EPYC).", "Together these used 8.3 vCPU-minutes."]}}